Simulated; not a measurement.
{"formula": "PrBi2O4Br", "space_group": "P4/mmm", "property": "effective masses", "method": {"name": "r²SCAN without spin–orbit coupling or phonons, as the bare bands' conductivity masses, averaged over each edge's carriers at 300 K", "program": "Our DFT code and BoltzTraP2 26.3.1", "known_error": "Without spin–orbit coupling, masses in compounds of Tl, Pb, Bi, Po or At can be far off, and in our tests on two lead chalcogenides were about four times the measured ones or more."}, "notes": ["A carrier's mass is the harmonic mean over directions.", "The distance to the next band is the least at one k-point, among the states within 0.1 eV of the edge.", "Spin–orbit coupling on its heavy atoms can change the masses markedly.", "Real 4f levels, which are left out, can lie within the gap, and then take the place of a band edge.", "The remaining notes are on the crystal's structure and ground state.", "Pr is calculated as trivalent, with its 4f electrons held in the core, so their moment and levels are left out. Its PAW file is pslibrary's, regenerated with an added f projector that was set by agreement with VASP.", "Pr's filled 4f level can really lie above the anions' bands, and narrow the gap greatly.", "The gap in r²SCAN is typically 20 to 30% too narrow, by our tests.", "With spin–orbit coupling a gap in r²SCAN is usually too narrow, so it needn't be nearer the real one than the gap without.", "The ground state's values with spin–orbit coupling are our DFT code's without it, plus the changes that VASP finds in r²SCAN, since our DFT code can't add it with our PAW files that hold 4f electrons in the core."], "caution": "The crystal's structure or ground state is in some doubt; see the notes after the results.", "structure": {"cell": {"a": 3.96, "c": 9.371}, "sites": [["Pr", "1a", 0, 0, 0], ["Bi", "2h", 0.5, 0.5, 0.2731], ["O", "4i", 0, 0.5, 0.1592], ["Br", "1b", 0, 0, 0.5]], "relaxed_in": "r²SCAN", "starting_structure": "a measured one from the Crystallography Open Database"}, "values": {"electron_mass_mₑ": 0.28, "electron_masses_by_direction_mₑ": {"in the ab plane": 0.23, "along c": 0.58}, "electron_density_of_states_mass_mₑ": 0.3, "effective_density_of_conduction_states_at_300_K_per_cm3": 4.2e+18, "conduction_bottom_at": "Γ", "distance_to_the_next_conduction_band_eV": 1.98, "hole_mass_mₑ": 1.1, "hole_masses_by_direction_mₑ": {"in the ab plane": 1.1, "along c": 1.3}, "hole_density_of_states_mass_mₑ": 2.1, "effective_density_of_valence_states_at_300_K_per_cm3": 7.6e+19, "valence_top_at": "R", "distance_to_the_next_valence_band_eV": 0.56}, "ground_state": {"method": "r²SCAN", "program": "our DFT code", "energy_above_hull_meV_per_atom": 0, "magnetic_order_without_4f_moments": "none"}, "notes_on_the_results": {"notes": ["The remaining notes are on the crystal's structure and ground state.", "The ground state's band edges weren't searched for again with spin–orbit coupling, so its gap with that may be too wide."]}, "run_times": {"this_property": ["Our DFT code, r²SCAN single point with band energies, 2 runs (8 atoms, 64 k-points): 10 s (bands at 67 k-points) and 11 s (bands at 50 k-points) on 4 vCPUs (AMD EPYC).", "Our DFT code, r²SCAN single point with band energies, 4 runs (8 atoms, 64 k-points): from 8 s (bands at 320 k-points) to 11 s (bands at 234 k-points) on 16 vCPUs (AMD EPYC), summing to 37 s.", "BoltzTraP2, band interpolation and Boltzmann transport (8 atoms, 3 bands, 562 irreducible k-points): 22 s on 4 vCPUs (Intel Xeon).", "Together these used 13 vCPU-minutes."]}}